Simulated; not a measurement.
{"formula": "Ca3EuTi4O12", "space_group": "Pm", "property": "electric field gradients and quadrupole couplings", "method": {"name": "r²SCAN", "program": "dft", "known_error": "In our tests on 74 crystals, none a known magnet or with a U, 83 quadrupole couplings lay typically 10% from the measured ones, but small ones can be far off, and in four salts with nearly degenerate d orbitals Fe's Mössbauer splittings were mostly 1.6 to 3 times too large."}, "notes": ["The gradients are for atoms at rest. Vzz is the tensor's principal value of largest size. A coupling is the size of eQVzz/h, for the isotope's tabulated quadrupole moment Q (Stone, IAEA, INDC(NDS)-0833, 2021). A site's number counts its element's sites in the structure's order.", "Spin–orbit coupling is left out, which can move the gradients at and beside Eu. In our tests it moved some heavy elements' by next to nothing, and Bi's in Bi₂Se₃ by over half.", "The gradients are those of the magnetic state, whose order, uneven filling of the orbitals or slight distortion can give a site a gradient or an asymmetry that the structure's symmetry forbids. Where it makes a site's atoms differ, the largest is given. An NQR line leaves out the hyperfine field of that order, which would split it.", "The remaining notes are on the crystal's structure and ground state.", "r²SCAN can make the volume of a compound of divalent Eu 5% too small.", "r²SCAN can choose the wrong magnetic order in a metal."], "caution": "Some of these results are doubtful; see the notes after them.", "structure": {"cell": {"a": 5.398, "b": 7.667, "c": 5.468, "beta": 90.06}, "sites": [["Ca", "1a", 0, 0, 0], ["Ca", "1a", 0.4857, 0, 0.5041], ["Ca", "1b", 0.5014, 0.5, 0.5828], ["Eu", "1b", 0.9841, 0.5, 0.0796], ["Ti", "2c", 0.4918, 0.2474, 0.0425], ["Ti", "2c", 0.9926, 0.248, 0.5421], ["O", "1a", 0.5693, 0, 0.0653], ["O", "1a", 0.9181, 0, 0.5554], ["O", "1b", 0.0681, 0.5, 0.5345], ["O", "1b", 0.4282, 0.5, 0.0202], ["O", "2c", 0.2024, 0.2116, 0.2517], ["O", "2c", 0.28, 0.2086, 0.7547], ["O", "2c", 0.703, 0.2909, 0.3303], ["O", "2c", 0.7786, 0.2826, 0.8268]], "relaxed_in": "r²SCAN", "starting_structure": "a guess, made by putting other elements into another crystal's structure, and relaxing or resizing it with learned potentials"}, "values": {"sites": {"Ca1": {"Vzz_1e21_V_per_m2": -1.67, "asymmetry": 0.48, "isotope": "43Ca", "quadrupole_coupling_size_MHz": 1.65, "highest_NQR_line_MHz": 0.345}, "Ca2": {"Vzz_1e21_V_per_m2": -2.33, "asymmetry": 0.4, "isotope": "43Ca", "quadrupole_coupling_size_MHz": 2.3, "highest_NQR_line_MHz": 0.485}, "Ca3": {"Vzz_1e21_V_per_m2": -2.3, "asymmetry": 0.44, "isotope": "43Ca", "quadrupole_coupling_size_MHz": 2.27, "highest_NQR_line_MHz": 0.477}, "Eu": {"Vzz_1e21_V_per_m2": null}, "Ti1": {"Vzz_1e21_V_per_m2": -0.77, "asymmetry": 0.78, "Vzz_axis": "at 45° to its shortest bond (to O)", "isotope": "49Ti", "quadrupole_coupling_size_MHz": 4.58, "highest_NQR_line_MHz": 0.918}, "Ti2": {"Vzz_1e21_V_per_m2": -0.7, "asymmetry": 0.14, "Vzz_axis": "at 33° to its shortest bond (to O)", "isotope": "49Ti", "quadrupole_coupling_size_MHz": 4.16, "highest_NQR_line_MHz": 0.891}, "O1": {"Vzz_1e21_V_per_m2": 1.53, "asymmetry": 0.59, "isotope": "17O", "quadrupole_coupling_size_MHz": 0.95, "highest_NQR_line_MHz": 0.269}, "O2": {"Vzz_1e21_V_per_m2": 1.47, "asymmetry": 0.52, "isotope": "17O", "quadrupole_coupling_size_MHz": 0.912, "highest_NQR_line_MHz": 0.261}, "O3": {"Vzz_1e21_V_per_m2": 1.37, "asymmetry": 0.97, "isotope": "17O", "quadrupole_coupling_size_MHz": 0.846, "highest_NQR_line_MHz": 0.225}, "O4": {"Vzz_1e21_V_per_m2": 1.56, "asymmetry": 0.47, "isotope": "17O", "quadrupole_coupling_size_MHz": 0.968, "highest_NQR_line_MHz": 0.279}, "O5": {"Vzz_1e21_V_per_m2": -1.62, "asymmetry": 0.66, "isotope": "17O", "quadrupole_coupling_size_MHz": 1.0, "highest_NQR_line_MHz": 0.28}, "O6": {"Vzz_1e21_V_per_m2": 1.45, "asymmetry": 0.73, "isotope": "17O", "quadrupole_coupling_size_MHz": 0.9, "highest_NQR_line_MHz": 0.249}, "O7": {"Vzz_1e21_V_per_m2": -1.78, "asymmetry": 0.72, "isotope": "17O", "quadrupole_coupling_size_MHz": 1.1, "highest_NQR_line_MHz": 0.305}, "O8": {"Vzz_1e21_V_per_m2": 1.49, "asymmetry": 0.98, "isotope": "17O", "quadrupole_coupling_size_MHz": 0.925, "highest_NQR_line_MHz": 0.246}}}, "ground_state": {"method": "r²SCAN", "program": "dft", "energy_above_hull_meV_per_atom": 0, "magnetic_order": "antiferromagnetic", "kind_of_order_is_decided_in_this_method": false}, "notes_on_the_results": {"notes": ["In 10²¹ V/m², Vzz comes out as −7.94 (asymmetry 0.88) at Eu. That isn't given as a value, since the f shell isn't half full, and this calculation can't be relied on for which of its orbitals are filled.", "At Ca1, Ca2, Ca3, O1, O2, O3, O4, O5, O6, O7 and O8, a coarser mesh of k-points may change the gradient by up to a quarter, or by 0.04 × 10²¹ V/m² where it is small.", "Where the asymmetry is near 1, Vzz's sign and axis say little.", "The remaining notes are on the crystal's structure and ground state.", "The magnetic order is undecided, since the lowest states are too close to rank with confidence.", "r²SCAN puts europium's filled 4f states too high, which often closes a gap. In that functional the crystal's electrons nearly fill whole bands, so the real one may well be a semiconductor."]}, "run_times": {"this_property": ["r²SCAN single point with electric field gradients, 2 runs (40 atoms, spin-polarised): 88 s (120 k-points) and 7.7 min (240 k-points) on 16 vCPUs."]}}